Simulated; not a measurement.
{"material": "amorphous SiO₂/largely crystalline HfO₂ with an oxide layer of 50% Pb and 50% Sr", "family": "dipole layers between amorphous silica and largely crystalline hafnia", "design": {"dopant": "Sr", "codopant": "Pb", "share": 50}, "added_cations_1e14_per_cm2": {"Pb": 3.63, "Sr": 3.63}, "method": "Learned potentials made this structure. NEP89 quenched the two films, and PET-MAD relaxed them, and then, with every mass set to 25 u, melted the middle of the stack at 5000 K, held it at 3200 K for 4.5 ps, cooled it to 1400 K in 9 ps and then to 100 K, and relaxed it. r²SCAN at 500 eV (PAW, Γ point, dipole correction) then relaxed it for up to 12 steps, towards 0.12 eV/Å. Atoms tagged 0 stayed where the potentials put them, and those tagged 2 moved as one body. The undoped stacks' and crystalline oxides' values were calculated beforehand in the DFT code, with the same PAW files. A threshold shift is the vacuum step of a blank, which is the same stack with a layer of HfO₂, less this stack's.", "check_against_measurements": "This method missed its check: for six elements, differences between mean shifts were 0.32 V off, where 0.25 was allowed and predicting no change gives 0.44. That supports a large change's direction, and not its size. The other quantities are unchecked. No measured shift was compared for Pb. Measured with Sr alone, in other stacks: the most negative of five caps of unknown dose (Kirsch et al., Applied Physics Letters, 2008), whose shifts were 0.25 to 0.6 V in size (Sivasubramani et al., VLSI Symposium 2007).", "limits": "There is no silicon channel, gate metal or fixed charge, and the layer was put at the interface by hand. The potentials have no explicit long-range electrostatics. PET-MAD's energies favour large dipoles more than r²SCAN's do, so it probably exaggerates differences between layers. The slab's free faces can set its gap. The melt's height is fixed by an assumed volume for each oxide, which the added thickness mostly repeats.", "note": "This is one small glass. Its step scatters from glass to glass by 0.6 to 1.2 V, depending on the layer, so only the mean of many is a prediction. A state's shares are as the DFT code divides it among the atoms, and another division would give other shares.", "zero_of_the_shifts": "The blank only adds HfO₂ to HfO₂, which should shift nothing, yet its vacuum step lies 0.26 ± 0.05 V from that of the stack with no layer, for an unknown cause. So the zero of these shifts is unsure by about that much, and those from the blank were mostly more negative than the measured ones.", "threshold_shift_of_all_cells_V": {"mean": -1.064, "standard_error": 0.081, "cells": 126, "mean_from_the_stack_with_no_layer": -0.791}, "r2SCAN": {"vacuum_step_hafnia_less_silica_eV": 0.168, "slab_gap_eV": 2.683, "highest_filled_state_shares": {"O": 0.95, "Si": 0.0, "Hf": 0.04, "Pb": 0.0, "Sr": 0.0}, "lowest_empty_state_shares": {"O": 0.36, "Si": 0.02, "Hf": 0.02, "Pb": 0.57, "Sr": 0.03}, "threshold_shift_V": -1.556, "largest_force_left_eV_per_angstrom": 0.112, "dopants": {"Pb": {"effective_coordination_number": 2.67, "oxygen_bond_angstrom": 2.258, "share_of_its_oxygens_on_Si": 0.11, "share_of_its_oxygens_on_Hf": 0.89}, "Sr": {"effective_coordination_number": 5.46, "oxygen_bond_angstrom": 2.483, "share_of_its_oxygens_on_Si": 0.33, "share_of_its_oxygens_on_Hf": 0.71}}, "Si_O_Si_bridges": 45, "oxygens_on_one_Si": 6, "O_O_bonds": 0}, "structure_from_the_learned_potentials": {"cell_angstrom": [10.5, 10.5, 29.0], "elements": "O O O Si O O Si Si O O O O O O Si O O Si Si O O O Si O O Si Si Si Si O O O Si Si O O O O O O O O O Si O Si O O O O O O Si Si Si O Si O Si O Si O O Si O Si Si O O O O O O O Hf O O O Hf O O O Hf O O O O Hf Hf Hf O Hf Hf Hf O Hf Hf O Hf O Hf Hf O O O Hf Hf O O O O O Hf O O O Hf O O O Hf Hf O Hf O Hf Hf O O O O O O O O O Hf O O O O O O O O Pb O O Sr O Pb Pb Sr O Pb O O Sr O Sr", "tags": "0010101110110011100001100000111101010111100011001100110001111111000011002121222112111212221121211121112122122111121222122221211111122211222212121111111111111111", "positions_angstrom": [[1.993, 1.491, 8.697], [4.124, 2.274, 7.3], [3.782, 9.049, 10.042], [9.264, 4.665, 5.776], [2.27, 9.11, 12.07], [5.684, 2.677, 5.269], [4.99, 8.94, 8.966], [3.642, 4.422, 10.836], [8.171, 0.79, 10.241], [8.797, 4.752, 7.33], [7.389, 8.421, 12.248], [0.756, 5.76, 9.51], [2.145, 7.383, 7.76], [10.11, 0.345, 8.452], [5.897, 6.093, 9.402], [6.901, 5.999, 17.745], [3.464, 3.525, 9.543], [0.971, 0.713, 7.689], [4.201, 2.12, 5.694], [4.209, 0.537, 5.332], [8.827, 8.846, 5.785], [4.124, 3.42, 12.02], [8.709, 10.291, 9.069], [0.707, 1.694, 6.407], [6.186, 9.282, 5.765], [2.077, 8.446, 6.527], [9.853, 7.606, 6.095], [4.667, 9.713, 6.153], [4.738, 1.889, 12.16], [4.85, 8.978, 12.62], [8.515, 2.71, 11.986], [6.553, 4.805, 8.673], [0.854, 7.152, 8.725], [9.649, 3.263, 10.936], [7.365, 2.613, 7.399], [4.76, 5.551, 10.475], [4.688, 10.034, 7.741], [6.244, 9.277, 9.955], [0.631, 6.998, 11.986], [0.931, 8.337, 9.854], [3.726, 0.704, 11.623], [10.065, 7.369, 7.721], [2.804, 2.816, 5.121], [7.881, 3.848, 8.317], [6.052, 1.96, 11.204], [7.555, 1.434, 11.603], [1.689, 9.894, 7.132], [1.978, 3.761, 7.398], [10.294, 9.572, 12.094], [8.739, 8.843, 9.863], [3.549, 8.567, 5.852], [7.71, 10.076, 7.789], [3.756, 9.536, 11.587], [0.816, 5.634, 11.121], [2.926, 2.761, 8.267], [8.186, 3.61, 5.102], [1.425, 3.113, 6.013], [5.24, 7.344, 8.541], [6.128, 8.223, 13.382], [7.39, 0.692, 13.009], [7.402, 8.338, 10.625], [0.55, 0.444, 14.827], [4.947, 1.698, 13.711], [0.823, 8.558, 11.469], [9.304, 6.249, 5.359], [7.235, 2.443, 5.777], [7.643, 9.903, 6.178], [7.726, 0.898, 5.486], [8.735, 3.548, 9.613], [2.305, 5.085, 11.458], [0.268, 4.088, 5.442], [0.856, 7.983, 5.544], [8.361, 4.776, 23.845], [9.44, 9.961, 18.285], [1.817, 3.023, 23.469], [1.179, 2.02, 17.004], [8.358, 1.277, 23.841], [0.345, 10.024, 22.084], [9.732, 8.273, 22.37], [4.255, 1.293, 20.235], [1.717, 1.398, 19.789], [0.343, 3.025, 22.082], [5.381, 1.463, 18.342], [1.497, 9.936, 18.037], [9.39, 4.734, 20.106], [3.068, 10.031, 21.886], [1.677, 8.345, 20.092], [1.817, 10.024, 23.471], [1.818, 6.523, 23.465], [7.068, 6.524, 23.473], [6.919, 4.873, 20.068], [0.142, 1.111, 18.603], [4.483, 8.276, 22.367], [3.008, 9.965, 19.74], [3.112, 8.276, 23.837], [8.121, 9.896, 19.833], [8.12, 6.517, 19.628], [9.432, 1.278, 20.282], [7.064, 3.023, 23.47], [4.273, 4.748, 20.302], [8.165, 3.072, 19.692], [6.658, 1.811, 14.839], [0.668, 1.275, 23.897], [6.782, 3.82, 14.751], [3.112, 4.773, 23.835], [9.731, 1.274, 22.37], [10.322, 2.248, 15.512], [5.92, 8.278, 23.898], [5.593, 3.023, 22.079], [6.634, 8.826, 14.77], [9.45, 2.694, 18.134], [4.108, 3.112, 18.225], [2.902, 3.073, 19.861], [3.07, 6.526, 21.881], [1.847, 4.713, 19.697], [5.596, 6.526, 22.083], [4.479, 1.273, 22.37], [0.67, 4.777, 23.895], [4.255, 6.317, 18.19], [8.319, 10.024, 21.886], [7.066, 10.024, 23.469], [9.729, 4.774, 22.37], [8.362, 8.274, 23.843], [5.491, 4.76, 18.654], [0.67, 8.271, 23.896], [2.888, 6.58, 19.649], [0.31, 8.262, 18.636], [6.956, 0.961, 19.493], [9.488, 8.21, 20.28], [5.781, 1.137, 16.416], [0.939, 2.976, 13.983], [8.318, 6.524, 21.887], [0.346, 6.524, 22.076], [5.919, 4.774, 23.894], [7.047, 8.299, 19.385], [0.409, 2.374, 10.766], [4.482, 4.774, 22.365], [5.917, 1.274, 23.896], [3.064, 3.02, 21.882], [3.11, 1.276, 23.845], [9.4, 6.828, 18.09], [8.315, 3.028, 21.885], [4.228, 10.23, 18.136], [5.598, 10.025, 22.077], [8.548, 1.414, 15.355], [7.895, 5.672, 15.797], [10.091, 4.719, 11.632], [5.81, 6.647, 13.543], [1.266, 1.083, 12.482], [4.169, 8.308, 20.19], [6.557, 4.803, 12.693], [0.977, 5.054, 14.312], [5.544, 8.221, 17.5], [6.693, 3.133, 18.242], [2.474, 0.304, 16.126], [1.603, 6.868, 18.032], [9.91, 4.366, 15.696], [0.248, 4.824, 18.012], [7.088, 6.769, 10.291], [8.942, 9.733, 14.13]]}, "structure_after_r2SCAN": {"cell_angstrom": [10.5, 10.5, 29.0], "elements": "O O O Si O O Si Si O O O O O O Si O O Si Si O O O Si O O Si Si Si Si O O O Si Si O O O O O O O O O Si O Si O O O O O O Si Si Si O Si O Si O Si O O Si O Si Si O O O O O O O Hf O O O Hf O O O Hf O O O O Hf Hf Hf O Hf Hf Hf O Hf Hf O Hf O Hf Hf O O O Hf Hf O O O O O Hf O O O Hf O O O Hf Hf O Hf O Hf Hf O O O O O O O O O Hf O O O O O O O O Pb O O Sr O Pb Pb Sr O Pb O O Sr O Sr", "tags": "0010101110110011100001100000111101010111100011001100110001111111000011002121222112111212221121211121112122122111121222122221211111122211222212121111111111111111", "positions_angstrom": [[1.993, 1.491, 8.697], [4.124, 2.274, 7.3], [3.881, 9.196, 10.104], [9.264, 4.665, 5.776], [2.385, 9.057, 12.094], [5.684, 2.677, 5.269], [5.028, 8.966, 8.985], [3.68, 4.41, 10.817], [8.229, 0.748, 10.21], [8.797, 4.752, 7.33], [7.498, 8.313, 12.176], [0.768, 5.761, 9.519], [2.145, 7.383, 7.76], [10.11, 0.345, 8.452], [5.888, 6.09, 9.362], [7.718, 5.747, 17.413], [3.489, 3.505, 9.532], [0.971, 0.713, 7.689], [4.201, 2.12, 5.694], [4.209, 0.537, 5.332], [8.827, 8.846, 5.785], [4.211, 3.438, 11.988], [8.731, 10.248, 9.051], [0.707, 1.694, 6.407], [6.186, 9.282, 5.765], [2.077, 8.446, 6.527], [9.853, 7.606, 6.095], [4.667, 9.713, 6.153], [4.874, 1.952, 12.237], [5.01, 8.999, 12.66], [8.528, 2.653, 11.966], [6.528, 4.797, 8.619], [0.854, 7.152, 8.725], [9.636, 3.27, 10.927], [7.365, 2.613, 7.399], [4.732, 5.577, 10.42], [4.688, 10.034, 7.741], [6.328, 9.246, 9.922], [0.749, 6.938, 12.021], [0.994, 8.311, 9.875], [3.82, 0.718, 11.9], [10.065, 7.369, 7.721], [2.804, 2.816, 5.121], [7.881, 3.848, 8.317], [6.096, 1.844, 11.166], [7.606, 1.349, 11.57], [1.689, 9.894, 7.132], [1.978, 3.761, 7.398], [10.387, 9.496, 12.106], [8.805, 8.791, 9.807], [3.549, 8.567, 5.852], [7.71, 10.076, 7.789], [3.873, 9.56, 11.687], [0.818, 5.586, 11.132], [2.926, 2.761, 8.267], [8.186, 3.61, 5.102], [1.425, 3.113, 6.013], [5.218, 7.369, 8.54], [6.275, 8.122, 13.327], [7.522, 0.584, 12.967], [7.471, 8.273, 10.566], [0.97, 0.268, 14.872], [5.347, 2.041, 13.74], [0.934, 8.489, 11.503], [9.304, 6.249, 5.359], [7.235, 2.443, 5.777], [7.643, 9.903, 6.178], [7.726, 0.898, 5.486], [8.701, 3.536, 9.617], [2.3, 4.983, 11.454], [0.268, 4.088, 5.442], [0.856, 7.983, 5.544], [9.179, 4.462, 23.438], [10.224, 9.658, 17.87], [2.634, 2.709, 23.062], [2.05, 1.894, 16.801], [9.176, 0.962, 23.434], [1.163, 9.71, 21.676], [10.549, 7.959, 21.963], [5.068, 0.99, 19.837], [2.526, 1.063, 19.464], [1.161, 2.711, 21.675], [6.176, 1.15, 18.006], [2.284, 9.658, 17.666], [10.188, 4.402, 19.673], [3.886, 9.717, 21.479], [2.469, 8.041, 19.705], [2.635, 9.71, 23.064], [2.635, 6.208, 23.058], [7.886, 6.209, 23.066], [7.723, 4.542, 19.665], [0.987, 0.789, 18.237], [5.301, 7.962, 21.96], [3.796, 9.662, 19.354], [3.929, 7.962, 23.43], [8.924, 9.586, 19.436], [8.89, 6.218, 19.235], [10.255, 1.001, 19.853], [7.882, 2.709, 23.062], [5.101, 4.418, 19.886], [8.951, 2.76, 19.282], [7.209, 1.945, 14.666], [1.486, 0.96, 23.49], [7.335, 3.985, 14.764], [3.929, 4.459, 23.428], [10.549, 0.96, 21.963], [10.922, 2.166, 15.464], [6.738, 7.963, 23.49], [6.411, 2.708, 21.672], [6.916, 8.577, 14.711], [10.216, 2.333, 17.606], [4.92, 2.792, 17.82], [3.707, 2.76, 19.458], [3.888, 6.211, 21.474], [2.663, 4.411, 19.373], [6.414, 6.211, 21.676], [5.296, 0.959, 21.962], [1.488, 4.462, 23.488], [5.018, 5.958, 17.776], [9.137, 9.71, 21.479], [7.884, 9.71, 23.062], [10.547, 4.46, 21.963], [9.179, 7.96, 23.436], [6.295, 4.446, 18.233], [1.488, 7.957, 23.489], [3.702, 6.27, 19.265], [1.118, 7.969, 18.244], [7.777, 0.682, 19.137], [10.289, 7.903, 19.864], [6.63, 0.822, 16.086], [1.709, 2.735, 13.943], [9.136, 6.21, 21.48], [1.164, 6.209, 21.668], [6.737, 4.46, 23.487], [7.84, 8.009, 19.004], [0.426, 2.433, 10.726], [5.3, 4.46, 21.958], [6.735, 0.959, 23.489], [3.882, 2.705, 21.475], [3.928, 0.961, 23.438], [10.186, 6.545, 17.665], [9.133, 2.713, 21.478], [4.982, 9.973, 17.734], [6.415, 9.711, 21.67], [9.15, 1.583, 14.835], [8.856, 5.702, 15.535], [10.039, 4.731, 11.6], [5.768, 6.6, 13.393], [1.296, 1.019, 12.352], [4.975, 7.996, 19.75], [6.73, 4.79, 12.76], [2.093, 4.775, 14.268], [6.217, 7.925, 17.159], [7.504, 2.819, 17.82], [3.136, 0.187, 15.723], [2.403, 6.564, 17.652], [10.706, 4.306, 15.424], [1.073, 4.548, 17.731], [7.129, 6.726, 10.196], [9.171, 9.676, 14.209]]}, "run_times": ["melt and quench of 2 cells with the learned potential PET-MAD, 64 runs (160 atoms): 3,573 to 6,079 s each on 4 vCPUs (AMD EPYC, Intel Xeon).", "r²SCAN relaxation, 128 runs (160 atoms): 104 to 586 s each on 16 vCPUs (AMD EPYC, Intel Xeon).", "HSE06 single point, 4 runs (160 atoms): 405 to 635 s each on 16 vCPUs (AMD EPYC)."]}